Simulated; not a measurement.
{"formula": "KPrSeS", "space_group": "R3m", "property": "effective masses", "method": {"name": "r²SCAN+rVV10 without spin–orbit coupling or phonons, as the bare bands' conductivity masses, averaged over each edge's carriers at 300 K", "program": "Our DFT code and BoltzTraP2 26.3.1", "known_error": "We have no test with 4f electrons in the core, and in our tests against HSE06 with spin–orbit coupling, r²SCAN's mean masses were 8% off for the electrons of 12 semiconductors and 13% off for the holes of nine, which were mostly too light."}, "notes": ["A carrier's mass is the harmonic mean over directions.", "The distance to the next band is the least at one k-point, among the states within 0.1 eV of the edge.", "Real 4f levels, which are left out, can lie within the gap, and then take the place of a band edge.", "Spin–orbit coupling splits a degenerate valence top, and can make the holes' density-of-states mass lighter.", "Coordinates of k are in the reciprocal axes of the conventional cell.", "The remaining notes are on the crystal's structure and ground state.", "Pr is calculated as trivalent, with its 4f electrons held in the core, so their moment and levels are left out. Its PAW file is pslibrary's, regenerated with an added f projector that was set by agreement with VASP.", "The gap in r²SCAN+rVV10 is usually too narrow, but the 4f levels that are left out, above all Pr's and Tb's, can really lie inside a wide gap, and make the real one narrower still."], "values": {"electron_mass_mₑ": 0.55, "electron_masses_by_direction_mₑ": {"in the ab plane": 0.49, "along c": 0.72}, "electron_density_of_states_mass_mₑ": 1.4, "effective_density_of_conduction_states_at_300_K_per_cm3": 4e+19, "conduction_bottom_at": "zone-boundary point k = (0, 0.5, 1)", "distance_to_the_next_conduction_band_eV": 2.31, "hole_mass_mₑ": 0.86, "hole_masses_by_direction_mₑ": {"in the ab plane": 0.63, "along c": 3.1}, "hole_density_of_states_mass_mₑ": 1.6, "effective_density_of_valence_states_at_300_K_per_cm3": 5.1e+19, "valence_top_at": "Γ", "distance_to_the_next_valence_band_eV": 0.0}, "structure": {"cell": {"a": 4.275, "c": 22.313}, "sites": [["K", "3a", 0, 0, 0], ["Pr", "3a", 0, 0, 0.4947], ["Se", "3a", 0, 0, 0.2367], ["S", "3a", 0, 0, 0.7605]], "relaxed_in": "r²SCAN+rVV10", "starting_structure": "a calculated one from the Alexandria database"}, "ground_state": {"method": "r²SCAN+rVV10", "program": "our DFT code", "energy_above_hull_meV_per_atom": 4, "magnetic_order_without_4f_moments": "none"}, "notes_on_the_results": {"notes": ["Two bands meet at the valence top, to within 5 meV."]}, "run_times": {"this_property": ["Our DFT code, r²SCAN+rVV10 single point with band energies, 6 runs (4 atoms, 81 k-points): from 14 s (bands at 58 k-points) to 41 s (bands at 320 k-points) on 4 vCPUs (Intel Xeon), summing to 2.7 min.", "BoltzTraP2, band interpolation and Boltzmann transport (4 atoms, 4 bands, 633 irreducible k-points): 29 s on 4 vCPUs (AMD EPYC).", "Together these used 13 vCPU-minutes."]}}